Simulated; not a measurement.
{"formula": "Sr2CaO3", "space_group": "P-3m1", "property": "point defect", "of": {"defect": "Ca on Sr's site"}, "method": {"name": "HSE06 supercell at one k-point, with the atoms held where r²SCAN left them after a search in PBEsol, and corrected for its size", "program": "VASP 6.6.1, with our DFT code for the band gap and the permittivities, and pydefect 0.10.1 for the correction"}, "notes": ["Charges from +2 to −2 were calculated, in a supercell of 54 atoms whose images lie 10.7 Å apart. There, at one mean-value k-point, away from Γ, VASP relaxed 16 defect structures with PBEsol, and then, with r²SCAN, the best at each charge that the defect held. A relaxation stops, often at its first step in the second functional, once it is predicted to gain under 4 meV more in the first or 8 meV in the second, and that gain is counted. One that runs out of steps may have up to 50 meV left. The size correction (after Kumagai and Oba) uses a static permittivity of 16.2 to 16.4 by axis.", "An electron that might trap itself beside it wasn't sought.", "The remaining notes are on the crystal's structure and ground state.", "The gap in r²SCAN is typically 20 to 30% too narrow, by our tests."], "caution": "Some of these results are doubtful; see the notes after them.", "structure": {"cell": {"a": 3.561, "c": 8.746}, "sites": [["Sr", "2d", "1/3", "2/3", 0.327], ["Ca", "1a", 0, 0, 0], ["O", "1b", 0, 0, 0.5], ["O", "2d", "1/3", "2/3", 0.8459]], "relaxed_in": "r²SCAN", "starting_structure": "a calculated one from the Open Quantum Materials Database"}, "values": {"stable_charges": null, "transition_levels": null}, "ground_state": {"method": "r²SCAN", "program": "our DFT code", "energy_above_hull_meV_per_atom": 25, "magnetic_order": "none"}, "notes_on_the_results": {"notes": ["VASP then ran HSE06 on two of the defect's structures and on the perfect cell, with the atoms held. Those are the states that were stable in r²SCAN or might become so, and the hybrid hasn't tested any other charge. The valence-band top is the perfect cell's highest level, moved by r²SCAN's step from its k-point to the true top, and the gap of 4.9 eV is HSE06's by our DFT code.", "Its levels in HSE06 aren't settled, since the study in r²SCAN, with self-interaction taken out, traps a hole on it, and the hybrid binds it less than that study does, and by under 0.6 eV if at all, on a structure from that study.", "Counting from the valence-band top, the study from r²SCAN's energies, in the same gap, has (+1/0) at 0.33 eV. That study's energy at a charge of +1 isn't plain r²SCAN's, whose self-interaction tends to spread a carrier. The trapped hole's energy is taken from its orbital, as calculated in the same structure without that carrier. Not all of that study's levels are settled.", "These further numbers aren't settled. By HSE06's own states, at +1 and 0, (+1/0) lies 0.09 eV inside the valence band, and the charge is 0 throughout the gap."], "on_the_method": {"known_error": "This sort of defect wasn't checked systematically, but donors' levels deeper than 0.1 eV were 0.3 eV from measured ones on average, and anion vacancies' 0.5 eV."}}, "run_times": {"this_property": ["Our DFT code, r²SCAN single point (6 atoms, 144 k-points): 5 s on 4 vCPUs (AMD EPYC).", "Our DFT code, HSE06 single point with band energies (6 atoms, 81 k-points, bands at 1 k-point): 13 s on 16 vCPUs (AMD EPYC).", "Our DFT code, r²SCAN single point with band energies (6 atoms, 243 k-points, bands at 4 k-points): 5 s on 4 vCPUs (AMD EPYC).", "Our DFT code, r²SCAN DFPT Γ-point phonons, permittivity and Born charges with their ground state (6 atoms, 144 k-points, further k-points of its own for the field's response): 26 s on 4 vCPUs (AMD EPYC).", "pydefect, finite-size charge corrections, 16 runs: 2 to 3 s each on 4 vCPUs, summing to 33 s.", "Its runs, timed or not, include those on the perfect crystal, and the semilocal search for the defect's structures."]}}